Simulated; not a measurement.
{"formula": "Ag2Se", "space_group": "Cmcm", "property": "refractive index and optical absorption", "method": {"name": "r²SCAN by independent particles, moved to HSE06's gap, without excitons, local fields, phonons or spin–orbit coupling", "program": "dft", "known_error": "In our tests on 54 crystals with direct gaps over 1.2 eV, it missed the refractive index measured below the gap by 3% on average, while Abbe numbers were about a quarter too high, and absorption near the edge was often only half the measured."}, "notes": ["The onsets share the error of HSE06's gap. In our tests on 80 compounds of Cu or Ag, HSE06 missed the measured gap by 0.35 eV on average, and was usually too narrow.", "Coordinates of k are in the reciprocal axes of the conventional cell.", "The remaining notes are on the crystal's structure and ground state.", "A crystal with this formula and space group has been made, but this one began from another, predicted structure, and needn't have the same arrangement of atoms.", "r²SCAN puts Cu's and Ag's filled d levels too high, so such a compound's gap is typically 0.6 to 1.1 eV too narrow, and can close."], "structure": {"cell": {"a": 4.706, "b": 7.779, "c": 7.507}, "sites": [["Ag", "4a", 0, 0, 0], ["Ag", "4c", 0, 0.4323, 0.25], ["Se", "4c", 0, 0.783, 0.25]], "relaxed_in": "r²SCAN", "starting_structure": "a calculated one from the Open Quantum Materials Database"}, "values": {"refractive_index_at_long_wavelengths": 2.92, "electronic_permittivity": 8.52, "refractive_index_at_589_nm": 3.59, "refractive_index_at_589_nm_by_polarisation": {"along a": 3.77, "along b": 3.9, "along c": 3.09}, "birefringence_at_long_wavelengths": 0.381, "birefringence_at_589_nm": 0.814, "abbe_number": null, "onset_of_direct_absorption_at_1_per_μm_eV": 1.77, "onset_above_band_gap_eV": 0.39, "onset_of_direct_absorption_at_10_per_μm_eV": 2.09, "direct_absorption_at_589_nm_per_μm": 11, "efficiency_of_an_ideal_solar_cell_0.5_μm_thick_by_direct_absorption_percent": 24.0}, "ground_state": {"method": "r²SCAN", "program": "dft", "energy_above_hull_meV_per_atom": 18, "magnetic_order": "none"}, "notes_on_the_results": {"notes": ["Every transition is moved up by 0.48 eV, which makes the least direct gap 1.41 eV, as in HSE06. The band gap in HSE06 is 1.38 eV, and without phonons nothing is absorbed between the two.", "The transition across r²SCAN's least direct gap, at a point near k = (0, 0.1, 0), is weak: its Kane energy 2|p|²/m is 0.36 eV, as a mean over polarisations (1.1 along a, 0.00 along b and 0.00 along c). The first transition at that point whose mean Kane energy is 1 eV or more lies 0.47 eV higher.", "Direct absorption that is under 1 per μm, but can still matter in a thick piece, begins at the least direct gap of 1.41 eV.", "Some polarisation reaches 1 per μm at 1.45 eV, and at 2.00 eV all of them do, a spread of 0.56 eV. By axis, it is first reached at 1.45 eV along a, 1.85 eV along b and 2.00 eV along c. In between, the strongest absorption falls back to 0.82 per μm, at 1.60 eV.", "Up to 8 eV, the mean ε₂, smoothed by 0.1 eV, has peaks of 12 at 3.7 eV and 8.2 at 5.6 eV.", "Light of 589 nm lies above the direct gap, so the index there is the real part of a complex one, which we haven't tested and which can change fast with the wavelength. The mean index doesn't rise from 656 nm to 486, where it is 3.55 and 3.32, so it has no Abbe number.", "Sunlight (AM1.5G) offers 33.6 mA/cm² above the band gap of 1.38 eV, of which a film 500 nm thick on a mirror, with no reflection at its front, absorbs 24.2. With only the radiative loss of a perfect absorber with that gap, a film's efficiency would be 24.0%.", "The remaining notes are on the crystal's structure and ground state.", "The crystal lies 18 meV per atom above another structure of this formula, a measured one (COD 2230972) in space group P2_12_12_1."]}, "run_times": {"this_property": ["HSE06 single point with band energies (6 atoms, 108 k-points, bands at 4 k-points): 20 s on 16 vCPUs (Intel Xeon).", "r²SCAN single point with independent-particle optics (6 atoms, 120 k-points, 60-point k-mesh for the optics, 81 bands, k·p interpolation between the k-points): 53 s on 4 vCPUs (Intel Xeon).", "r²SCAN single point with independent-particle optics (6 atoms, 120 k-points, 1 k-point for the optics, 10 empty bands): 16 s on 4 vCPUs (Intel Xeon).", "Together these used 9.9 vCPU-minutes."]}}